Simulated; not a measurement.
{"material": "WIr₃ on InAlP₂(001)", "family": "metallic compounds on III–V and II–VI semiconductors", "design": {"semiconductor": "InAlP2", "face": "(001)", "contact": "WIr3"}, "name": "WIr₃ on InAlP₂(001)", "semiconductor": "InAlP2", "semiconductor_face": "(001)", "contact": "WIr3", "contact_structure": "relaxed from COD 1538094", "contact_space_group": "P6_3/mmc", "spin": "none, so any magnetic order is left out", "terminating_element": null, "segregated_element": null, "method": "Periodic cells of alternating semiconductor and contact, each with two interfaces and its own orientation of the contact, which takes the strain. The learned potential PET-MAD chose each cell's endings and arrangement. Our DFT code then relaxed all but the semiconductor's middle in r²SCAN (PAW, 480 eV). A barrier joins r²SCAN's Fermi level to the bulk's HSE06 band edges through the electrostatic potential in that middle, with spin–orbit coupling in the valence edge. It and the interface energy are means of the cell's two interfaces. The interface energy is against the bulk semiconductor and the strained contact, whose strain energy is the learned potential's, at the chemical potentials given, which are in the middle of any range that is left free, and against the pure element for any added atoms. That with no reservoir has each cell at the potentials that favour it least, of those that the two crystals allow with the difference between the two mixed elements held as given. A relaxation has settled once its forces are under 0.12 eV/Å and the next step promises under 0.03 eV, or once they are under 0.35 eV/Å and two steps have gained under 0.03 eV.", "check_against_measurements": {"summary": "This method failed its comparison with measurements on such contacts. Against 47 published barriers of cleanly laid contacts on III–V crystals, nearly all pure metals and two on an antimony-covered face, it was 0.30 eV off (root mean square), and 0.19 eV too low on average. The difference between two contacts on one crystal was 0.22 eV off, which is worse than the 0.17 eV of predicting none, though the difference between two semiconductors under one metal did beat that. These compounds, the ordered alloys and interface energies are unchecked. So these values are this method's, and aren't known to be a real contact's.", "properties": {}}, "notes": ["every interface is clean and at 0 K; the search lets the outer 3 to 4 Å of each crystal mix, which for a reactive metal can take up most or all of the contact, as that may be only 11 Å thick", "the search is short and can miss the lowest arrangement, and the barriers have no image lowering or band bending", "the k-mesh is shifted to leave out the zone's centre, so states at a band's very edge aren't sampled; a negative barrier means that the Fermi level lies in the band, and its size is rough", "VASP supplied the band edges' small steps from the k-mesh to the true extrema, and the spin–orbit shift", "the two mixed elements' chemical potentials differ as the energies of formation of InP and AlP do, or as nearly as the contact allows", "InAlP₂ is an ordered crystal, which stands for the alloy with equal parts"], "caution": "Some of these results are doubtful; see the notes after them.", "electron_barrier_eV": 1.15, "hole_barrier_eV": 1.08, "hse06_band_gap_eV": 2.23, "interface_energy_J_per_m2": 1.08, "interface_energy_with_no_reservoir_J_per_m2": 1.45, "values_are": "means over the cells", "cells_without_a_result": 0, "barrier_standard_error_eV": 0.09, "barrier_standard_error_is": "from these cells' scatter", "chemical_potentials_against_the_elements_eV": {"In": -0.36, "Al": -1.1, "P": -0.36, "W": -0.73, "Ir": -0.24}, "cells": [{"contact_face": "(10-10)", "contact_strains_percent": [3.0, -3.2], "area_angstrom2": 96.6, "formula": "Al24In24Ir61P55W16", "electron_barrier_eV": 1.23, "hole_barrier_eV": 1.0, "interface_energy_J_per_m2": 0.94, "rough_electron_barriers_at_the_semiconductors_upper_and_lower_faces_from_the_field_in_its_middle_eV": [1.35, 1.11], "k_mesh": [6, 2, 1], "largest_force_eV_per_angstrom": 0.184, "relaxation_settled": true, "thickest_mixed_layer_angstrom": 0.7, "contact_atoms": 77, "contact_atoms_over_3.6_angstrom_from_the_semiconductors": 32, "structure_from_the_learned_potential": {"lattice_angstrom": [[4.012, 4.012, 0.0], [-12.035, 12.035, 0.0], [4.119, -0.173, 35.243]], "species": ["Ir", "Ir", "W", "W", "Ir", "Ir", "W", "W", "Ir", "Ir", "Ir", "Ir", "Ir", "Ir", "Ir", "Ir", "P", "P", "P", "Ir", "Ir", "Ir", "Ir", "Ir", "P", "P", "P", "P", "In", "In", "In", "In", "In", "In", "P", "P", "P", "P", "P", "P", "Al", "Al", "Al", "Al", "Al", "Al", "P", "P", "P", "P", "P", "P", "In", "In", "In", "In", "In", "In", "P", "P", "P", "P", "P", "P", "Al", "Al", "Al", "Al", "Al", "Al", "P", "P", "P", "P", "P", "P", "In", "In", "In", "In", "In", "In", "P", "P", "P", "P", "P", "P", "Al", "Al", "Al", "Al", "Al", "Al", "P", "P", "P", "P", "P", "P", "In", "In", "In", "In", "In", "In", "P", "P", "P", "P", "P", "P", "Al", "Al", "Al", "Al", "Al", "Al", "Ir", "P", "P", "P", "Ir", "P", "Ir", "P", "P", "Ir", "Ir", "Ir", "Ir", "Ir", "Ir", "Ir", "Ir", "Ir", "Ir", "Ir", "Ir", "Ir", "W", "W", "W", "W", "Ir", "Ir", "Ir", "Ir", "W", "W", "W", "W", "Ir", "Ir", "Ir", "Ir", "Ir", "Ir", "Ir", "Ir", "Ir", "Ir", "Ir", "Ir", "Ir", "Ir", "Ir", "Ir", "Ir", "Ir", "Ir", "Ir", "Ir", "Ir", "Ir", "Ir", "W", "W", "W", "W"], "cartesian_positions_angstrom": [[-4.168, 12.142, -14.572], [1.847, 6.121, -14.552], [-6.158, 10.146, -14.511], [-0.224, 4.05, -14.528], [-7.167, 15.104, -14.414], [-1.242, 9.109, -14.418], [-3.138, 7.126, -14.373], [-9.185, 13.182, -14.348], [-2.688, 4.61, -13.765], [0.33, 1.593, -13.716], [-0.636, 6.5, -13.635], [2.228, 3.658, -13.613], [-5.733, 7.688, -13.605], [-8.599, 10.588, -13.58], [-6.602, 12.594, -13.55], [-3.74, 9.694, -13.526], [-7.384, 8.905, -12.34], [-4.999, 11.33, -12.278], [0.236, 4.5, -12.189], [-1.431, 2.9, -12.081], [-4.162, 6.042, -12.056], [-8.23, 14.236, -12.009], [-10.245, 12.152, -11.96], [-2.07, 8.04, -11.925], [-3.644, 3.743, -11.808], [-0.56, 0.629, -11.758], [-4.365, 8.288, -11.632], [-7.942, 11.988, -11.616], [-6.027, 10.03, -10.081], [-10.255, 10.397, -9.936], [-2.216, 6.293, -9.941], [-9.952, 13.864, -9.882], [-1.916, 9.775, -9.89], [-1.954, 2.222, -9.617], [-8.09, 10.009, -8.47], [-4.01, 10.072, -8.398], [-0.102, 5.998, -8.36], [0.12, 2.012, -8.217], [-8.04, 14.035, -8.167], [-4.034, 6.015, -8.174], [-8.036, 8.046, -7.078], [-7.989, 11.962, -7.022], [-4.048, 8.087, -7.0], [0.019, 4.036, -6.978], [-0.016, 7.992, -6.966], [-8.003, 16.045, -6.919], [-5.996, 12.02, -5.717], [-9.984, 12.022, -5.688], [-2.031, 8.026, -5.697], [-6.054, 8.043, -5.718], [2.008, 4.033, -5.678], [-1.999, 3.997, -5.701], [-6.018, 10.03, -4.14], [-6.018, 14.041, -4.14], [-2.006, 6.018, -4.14], [-2.006, 10.03, -4.14], [-10.03, 14.041, -4.14], [2.006, 6.018, -4.14], [-4.012, 10.03, -2.588], [-8.024, 10.03, -2.588], [0.0, 6.018, -2.588], [-4.012, 6.018, -2.588], [-8.024, 14.041, -2.588], [0.0, 2.006, -2.588], [-4.012, 12.035, -1.294], [-8.024, 12.035, -1.294], [0.0, 8.024, -1.294], [-4.012, 8.024, -1.294], [0.0, 0.0, -1.294], [0.0, 4.012, -1.294], [-6.018, 12.035, 0.0], [-10.03, 12.035, 0.0], [-2.006, 8.024, 0.0], [-6.018, 8.024, 0.0], [2.006, 4.012, 0.0], [-2.006, 4.012, 0.0], [-6.018, 10.03, 1.552], [-6.018, 14.041, 1.552], [-2.006, 6.018, 1.552], [-2.006, 10.03, 1.552], [-10.03, 14.041, 1.552], [2.006, 6.018, 1.552], [-4.012, 10.03, 3.104], [-8.024, 10.03, 3.104], [0.0, 6.018, 3.104], [-4.012, 6.018, 3.104], [-8.024, 14.041, 3.104], [0.0, 2.006, 3.104], [-4.012, 12.035, 4.398], [-8.024, 12.035, 4.398], [0.0, 8.024, 4.398], [-4.012, 8.024, 4.398], [0.0, 0.0, 4.398], [0.0, 4.012, 4.398], [-6.008, 11.949, 5.623], [-10.055, 12.059, 5.656], [-2.031, 8.1, 5.772], [-5.988, 7.913, 5.775], [2.019, 4.0, 5.675], [-2.005, 4.079, 5.663], [-6.09, 13.987, 7.065], [-1.881, 2.046, 7.146], [-5.903, 9.986, 7.234], [1.932, 2.006, 7.248], [-2.12, 6.056, 7.287], [-5.98, 5.983, 7.576], [0.061, 6.122, 8.497], [-8.06, 9.992, 8.478], [-8.049, 13.782, 8.633], [-0.013, 2.202, 8.836], [-4.106, 10.005, 9.072], [-3.897, 6.003, 9.176], [0.169, 4.273, 9.913], [-7.935, 8.228, 9.993], [-8.256, 11.777, 10.01], [0.15, 7.606, 10.26], [-7.954, 15.299, 10.408], [-4.042, 7.924, 10.823], [0.006, 1.529, 11.117], [-5.482, 13.367, 11.511], [-6.692, 10.602, 11.532], [-2.058, 2.458, 11.552], [-4.368, 10.288, 11.597], [-1.297, 5.246, 11.593], [-3.667, 5.577, 11.718], [-2.019, 9.915, 11.8], [-9.928, 14.038, 11.78], [-9.899, 11.586, 11.854], [-6.395, 8.309, 11.92], [-1.655, 7.544, 11.974], [1.512, 4.266, 11.989], [-7.72, 13.42, 12.069], [-8.108, 9.935, 13.419], [-2.101, 3.912, 13.452], [-5.989, 11.866, 13.46], [-0.065, 5.923, 13.555], [-3.139, 8.971, 13.696], [0.854, 0.926, 13.71], [-5.008, 6.928, 13.716], [-9.079, 14.956, 13.788], [2.435, 5.454, 14.369], [-0.549, 8.413, 14.356], [-3.546, 11.497, 14.359], [-6.581, 14.449, 14.39], [-2.536, 6.453, 14.416], [-5.634, 9.412, 14.434], [0.412, 3.463, 14.406], [-8.566, 12.387, 14.425], [-10.113, 13.936, 15.986], [-1.068, 4.933, 15.969], [-4.066, 7.952, 16.035], [-7.08, 10.95, 15.998], [-8.071, 15.975, 16.048], [0.939, 6.955, 15.988], [-2.067, 9.941, 16.002], [-5.075, 12.948, 15.98], [1.433, 4.442, 16.761], [-1.558, 7.434, 16.795], [-4.578, 10.457, 16.795], [-7.586, 13.44, 16.775], [-0.57, 2.443, 16.781], [-3.566, 5.438, 16.794], [-6.59, 8.443, 16.794], [-9.574, 11.437, 16.791], [-11.096, 12.95, 18.382], [-2.065, 3.945, 18.4], [-5.093, 6.926, 18.392], [-8.069, 9.955, 18.412], [-9.116, 14.936, 18.356], [-0.078, 5.915, 18.407], [-3.053, 8.965, 18.39], [-6.095, 11.941, 18.405], [2.434, 5.449, 19.144], [-0.546, 8.424, 19.206], [-3.589, 11.478, 19.218], [-6.566, 14.445, 19.165], [0.405, 3.414, 19.204], [-2.561, 6.426, 19.185], [-5.578, 9.47, 19.187], [-8.593, 12.431, 19.221]]}, "structure_relaxed_in_r2scan": {"lattice_angstrom": [[4.012, 4.012, 0.0], [-12.035, 12.035, 0.0], [4.137, -0.162, 35.169]], "species": ["Ir", "Ir", "W", "W", "Ir", "Ir", "W", "W", "Ir", "Ir", "Ir", "Ir", "Ir", "Ir", "Ir", "Ir", "P", "P", "P", "Ir", "Ir", "Ir", "Ir", "Ir", "P", "P", "P", "P", "In", "In", "In", "In", "In", "In", "P", "P", "P", "P", "P", "P", "Al", "Al", "Al", "Al", "Al", "Al", "P", "P", "P", "P", "P", "P", "In", "In", "In", "In", "In", "In", "P", "P", "P", "P", "P", "P", "Al", "Al", "Al", "Al", "Al", "Al", "P", "P", "P", "P", "P", "P", "In", "In", "In", "In", "In", "In", "P", "P", "P", "P", "P", "P", "Al", "Al", "Al", "Al", "Al", "Al", "P", "P", "P", "P", "P", "P", "In", "In", "In", "In", "In", "In", "P", "P", "P", "P", "P", "P", "Al", "Al", "Al", "Al", "Al", "Al", "Ir", "P", "P", "P", "Ir", "P", "Ir", "P", "P", "Ir", "Ir", "Ir", "Ir", "Ir", "Ir", "Ir", "Ir", "Ir", "Ir", "Ir", "Ir", "Ir", "W", "W", "W", "W", "Ir", "Ir", "Ir", "Ir", "W", "W", "W", "W", "Ir", "Ir", "Ir", "Ir", "Ir", "Ir", "Ir", "Ir", "Ir", "Ir", "Ir", "Ir", "Ir", "Ir", "Ir", "Ir", "Ir", "Ir", "Ir", "Ir", "Ir", "Ir", "Ir", "Ir", "W", "W", "W", "W"], "cartesian_positions_angstrom": [[-4.179, 12.12, -14.525], [1.845, 6.101, -14.51], [-6.169, 10.125, -14.479], [-0.249, 4.006, -14.504], [-7.168, 15.075, -14.371], [-1.249, 9.1, -14.384], [-3.16, 7.114, -14.36], [-9.174, 13.151, -14.322], [-2.69, 4.598, -13.782], [0.356, 1.575, -13.712], [-0.653, 6.454, -13.62], [2.206, 3.641, -13.602], [-5.742, 7.638, -13.584], [-8.635, 10.568, -13.554], [-6.602, 12.608, -13.518], [-3.712, 9.672, -13.526], [-7.358, 8.922, -12.355], [-4.974, 11.316, -12.322], [0.32, 4.559, -12.182], [-1.387, 2.94, -12.125], [-4.148, 6.018, -12.082], [-8.246, 14.22, -12.019], [-10.24, 12.156, -11.943], [-2.083, 8.018, -11.918], [-3.645, 3.742, -11.847], [-0.539, 0.6, -11.789], [-4.394, 8.266, -11.643], [-7.918, 11.955, -11.62], [-6.052, 10.045, -10.079], [-10.245, 10.4, -9.908], [-2.183, 6.226, -9.944], [-9.964, 13.875, -9.865], [-1.912, 9.736, -9.864], [-1.93, 2.334, -9.633], [-8.088, 9.989, -8.451], [-4.025, 10.083, -8.41], [-0.078, 6.008, -8.362], [0.112, 2.011, -8.21], [-8.047, 14.026, -8.166], [-4.022, 6.014, -8.18], [-8.039, 8.036, -7.062], [-7.993, 11.95, -7.014], [-4.05, 8.092, -7.009], [0.023, 4.042, -6.978], [-0.021, 7.995, -6.962], [-8.006, 16.037, -6.917], [-6.001, 12.018, -5.71], [-9.989, 12.022, -5.686], [-2.038, 8.029, -5.698], [-6.051, 8.042, -5.716], [2.008, 4.032, -5.674], [-2.002, 4.002, -5.701], [-6.018, 10.03, -4.14], [-6.018, 14.041, -4.14], [-2.006, 6.018, -4.14], [-2.006, 10.03, -4.14], [-10.03, 14.041, -4.14], [2.006, 6.018, -4.14], [-4.012, 10.03, -2.588], [-8.024, 10.03, -2.588], [0.0, 6.018, -2.588], [-4.012, 6.018, -2.588], [-8.024, 14.041, -2.588], [0.0, 2.006, -2.588], [-4.012, 12.035, -1.294], [-8.024, 12.035, -1.294], [0.0, 8.024, -1.294], [-4.012, 8.024, -1.294], [0.0, 0.0, -1.294], [0.0, 4.012, -1.294], [-6.018, 12.035, 0.0], [-10.03, 12.035, 0.0], [-2.006, 8.024, 0.0], [-6.018, 8.024, 0.0], [2.006, 4.012, 0.0], [-2.006, 4.012, 0.0], [-6.018, 10.03, 1.552], [-6.018, 14.041, 1.552], [-2.006, 6.018, 1.552], [-2.006, 10.03, 1.552], [-10.03, 14.041, 1.552], [2.006, 6.018, 1.552], [-4.012, 10.03, 3.104], [-8.024, 10.03, 3.104], [0.0, 6.018, 3.104], [-4.012, 6.018, 3.104], [-8.024, 14.041, 3.104], [0.0, 2.006, 3.104], [-4.012, 12.035, 4.398], [-8.024, 12.035, 4.398], [0.0, 8.024, 4.398], [-4.012, 8.024, 4.398], [0.0, 0.0, 4.398], [0.0, 4.012, 4.398], [-6.008, 11.977, 5.636], [-10.052, 12.07, 5.654], [-2.033, 8.092, 5.771], [-5.99, 7.925, 5.774], [2.011, 3.989, 5.676], [-2.009, 4.061, 5.665], [-6.101, 14.019, 7.082], [-1.915, 2.027, 7.152], [-5.926, 10.004, 7.229], [1.925, 1.998, 7.267], [-2.117, 6.038, 7.273], [-5.997, 5.986, 7.56], [0.033, 6.084, 8.514], [-8.063, 10.051, 8.493], [-8.048, 13.873, 8.673], [-0.049, 2.202, 8.845], [-4.103, 10.048, 9.049], [-3.921, 6.03, 9.13], [0.107, 4.249, 9.968], [-7.9, 8.266, 9.978], [-8.124, 11.85, 10.013], [0.12, 7.64, 10.198], [-8.032, 15.391, 10.458], [-4.036, 7.947, 10.701], [-0.01, 1.651, 11.175], [-5.502, 13.373, 11.463], [-6.637, 10.587, 11.534], [-2.152, 2.483, 11.534], [-4.304, 10.298, 11.583], [-1.379, 5.264, 11.585], [-3.716, 5.606, 11.697], [-2.021, 9.909, 11.81], [-9.906, 14.004, 11.829], [-9.846, 11.596, 11.855], [-6.38, 8.323, 11.952], [-1.647, 7.547, 11.986], [1.633, 4.242, 11.932], [-7.69, 13.476, 12.098], [-8.097, 9.953, 13.406], [-2.126, 3.932, 13.427], [-5.975, 11.863, 13.449], [-0.033, 5.929, 13.523], [-3.136, 8.978, 13.708], [0.898, 0.911, 13.716], [-4.999, 6.914, 13.725], [-9.076, 14.943, 13.811], [2.459, 5.444, 14.332], [-0.558, 8.406, 14.32], [-3.537, 11.501, 14.312], [-6.558, 14.446, 14.352], [-2.513, 6.456, 14.374], [-5.636, 9.394, 14.398], [0.412, 3.462, 14.334], [-8.528, 12.372, 14.378], [-10.099, 13.934, 15.977], [-1.048, 4.94, 15.943], [-4.055, 7.946, 16.035], [-7.06, 10.941, 15.992], [-8.051, 15.97, 16.028], [0.957, 6.952, 15.935], [-2.052, 9.947, 16.004], [-5.055, 12.947, 15.945], [1.462, 4.45, 16.708], [-1.543, 7.441, 16.75], [-4.566, 10.449, 16.762], [-7.566, 13.439, 16.739], [-0.557, 2.442, 16.72], [-3.543, 5.44, 16.751], [-6.579, 8.435, 16.77], [-9.564, 11.434, 16.758], [-11.081, 12.95, 18.357], [-2.038, 3.945, 18.354], [-5.087, 6.91, 18.372], [-8.042, 9.964, 18.383], [-9.1, 14.944, 18.334], [-0.069, 5.895, 18.367], [-3.019, 8.977, 18.368], [-6.083, 11.94, 18.371], [2.457, 5.46, 19.09], [-0.52, 8.417, 19.136], [-3.579, 11.479, 19.157], [-6.536, 14.447, 19.121], [0.424, 3.41, 19.137], [-2.546, 6.42, 19.128], [-5.561, 9.469, 19.133], [-8.566, 12.438, 19.154]]}}, {"contact_face": "(10-10)", "contact_strains_percent": [4.5, -4.7], "area_angstrom2": 96.6, "formula": "Al24In25Ir61P54W16", "electron_barrier_eV": 1.26, "hole_barrier_eV": 0.97, "interface_energy_J_per_m2": 0.96, "rough_electron_barriers_at_the_semiconductors_upper_and_lower_faces_from_the_field_in_its_middle_eV": [1.19, 1.33], "k_mesh": [4, 4, 1], "largest_force_eV_per_angstrom": 0.085, "relaxation_settled": true, "thickest_mixed_layer_angstrom": 2.4, "contact_atoms": 77, "contact_atoms_over_3.6_angstrom_from_the_semiconductors": 35, "structure_from_the_learned_potential": {"lattice_angstrom": [[4.012, 8.024, 0.0], [-8.024, 8.024, 0.0], [-3.834, -0.804, 35.645]], "species": ["Ir", "Ir", "Ir", "W", "W", "W", "Ir", "W", "Ir", "Ir", "Ir", "Ir", "Ir", "Ir", "Ir", "Ir", "P", "P", "P", "P", "Ir", "Ir", "Ir", "Ir", "Ir", "P", "P", "In", "In", "In", "In", "In", "In", "In", "P", "P", "P", "P", "P", "P", "Al", "Al", "Al", "Al", "Al", "Al", "P", "P", "P", "P", "P", "P", "In", "In", "In", "In", "In", "In", "P", "P", "P", "P", "P", "P", "Al", "Al", "Al", "Al", "Al", "Al", "P", "P", "P", "P", "P", "P", "In", "In", "In", "In", "In", "In", "P", "P", "P", "P", "P", "P", "Al", "Al", "Al", "Al", "Al", "Al", "P", "P", "P", "P", "P", "P", "In", "In", "In", "In", "In", "In", "P", "P", "P", "P", "P", "P", "Al", "Al", "Al", "Al", "Al", "Ir", "P", "Ir", "Al", "P", "P", "Ir", "P", "P", "Ir", "Ir", "Ir", "Ir", "Ir", "P", "Ir", "Ir", "Ir", "Ir", "Ir", "Ir", "Ir", "Ir", "W", "W", "W", "W", "Ir", "Ir", "Ir", "Ir", "W", "W", "W", "W", "Ir", "Ir", "Ir", "Ir", "Ir", "Ir", "Ir", "Ir", "Ir", "Ir", "Ir", "Ir", "Ir", "Ir", "Ir", "Ir", "Ir", "Ir", "Ir", "Ir", "Ir", "Ir", "Ir", "Ir", "W", "W", "W", "W"], "cartesian_positions_angstrom": [[-6.163, 6.753, -14.727], [0.908, 8.722, -14.683], [-1.226, 4.801, -14.644], [3.327, 7.838, -14.673], [-1.694, 9.842, -14.671], [1.352, 3.716, -14.638], [-4.185, 10.837, -14.601], [-3.656, 5.798, -14.636], [-3.905, 8.27, -13.93], [0.562, 11.212, -13.868], [-1.351, 7.405, -13.865], [-0.904, 2.332, -13.811], [1.041, 6.195, -13.803], [-6.464, 9.228, -13.768], [-4.398, 13.376, -13.758], [-1.906, 12.289, -13.676], [-0.166, 9.12, -12.608], [-3.798, 15.406, -12.458], [0.38, 4.419, -12.4], [-4.081, 5.043, -12.324], [-2.852, 10.16, -12.221], [2.089, 8.225, -12.193], [-5.53, 11.379, -12.146], [-5.502, 6.997, -12.105], [-1.859, 4.292, -11.953], [-4.924, 9.162, -11.885], [-3.383, 12.362, -11.736], [-2.542, 7.448, -11.431], [-1.883, 2.147, -10.315], [1.922, 6.588, -10.122], [-2.074, 14.108, -9.751], [-1.992, 10.007, -9.733], [-6.007, 10.621, -9.658], [-1.958, 5.454, -9.576], [0.148, 10.024, -8.416], [-0.072, 2.056, -8.37], [-4.162, 14.08, -8.355], [0.129, 6.009, -8.298], [-4.05, 5.919, -8.195], [-4.014, 10.044, -8.179], [0.022, 8.047, -7.045], [-0.013, 0.036, -7.045], [0.033, 4.005, -6.988], [-0.006, 11.944, -6.965], [-4.019, 12.083, -6.97], [-4.019, 7.986, -6.956], [-2.013, 12.032, -5.68], [-6.047, 8.018, -5.704], [2.013, 4.009, -5.672], [2.011, 8.038, -5.708], [-1.988, 4.01, -5.698], [-1.979, 8.023, -5.715], [-2.006, 10.03, -4.14], [-6.018, 6.018, -4.14], [-6.018, 10.03, -4.14], [2.006, 6.018, -4.14], [2.006, 10.03, -4.14], [-2.006, 6.018, -4.14], [0.0, 10.03, -2.588], [-4.012, 6.018, -2.588], [-4.012, 10.03, -2.588], [-4.012, 14.041, -2.588], [0.0, 2.006, -2.588], [0.0, 6.018, -2.588], [0.0, 12.035, -1.294], [-4.012, 8.024, -1.294], [-4.012, 12.035, -1.294], [0.0, 0.0, -1.294], [0.0, 4.012, -1.294], [0.0, 8.024, -1.294], [-2.006, 12.035, 0.0], [-6.018, 8.024, 0.0], [2.006, 4.012, 0.0], [2.006, 8.024, 0.0], [-2.006, 4.012, 0.0], [-2.006, 8.024, 0.0], [-2.006, 10.03, 1.552], [-6.018, 6.018, 1.552], [-6.018, 10.03, 1.552], [2.006, 6.018, 1.552], [2.006, 10.03, 1.552], [-2.006, 6.018, 1.552], [0.0, 10.03, 3.104], [-4.012, 6.018, 3.104], [-4.012, 10.03, 3.104], [-4.012, 14.041, 3.104], [0.0, 2.006, 3.104], [0.0, 6.018, 3.104], [0.0, 12.035, 4.398], [-4.012, 8.024, 4.398], [-4.012, 12.035, 4.398], [0.0, 0.0, 4.398], [0.0, 4.012, 4.398], [0.0, 8.024, 4.398], [-2.012, 12.056, 5.667], [-6.029, 7.979, 5.7], [1.98, 3.994, 5.716], [2.002, 8.04, 5.729], [-1.976, 4.008, 5.661], [-1.992, 8.009, 5.698], [-1.962, 10.056, 7.197], [-1.925, 5.983, 7.234], [-6.041, 9.973, 7.248], [-2.022, 2.064, 7.273], [1.942, 6.014, 7.267], [-2.03, 14.011, 7.298], [-3.983, 9.96, 8.7], [-3.927, 5.77, 8.734], [-4.083, 13.97, 8.824], [-0.011, 10.217, 8.806], [-0.013, 2.054, 8.866], [-0.035, 6.19, 8.964], [-3.877, 7.829, 9.842], [3.489, 8.018, 10.061], [-4.284, 11.895, 10.115], [0.369, 4.192, 10.184], [0.217, 8.322, 10.24], [-0.057, 12.015, 10.262], [-6.02, 7.839, 10.85], [-0.064, 2.143, 11.423], [-2.365, 2.925, 11.584], [-1.727, 12.065, 11.69], [-2.56, 8.456, 11.76], [-5.942, 11.944, 11.891], [-5.518, 9.692, 11.967], [2.262, 6.204, 11.962], [1.827, 8.444, 12.072], [-0.702, 9.754, 12.158], [-3.389, 10.606, 12.246], [-5.158, 6.249, 12.285], [-3.701, 15.415, 12.356], [-2.925, 5.486, 12.551], [-1.717, 7.436, 13.712], [-4.228, 8.48, 13.78], [0.768, 6.478, 13.806], [-6.798, 9.437, 13.842], [-1.194, 2.48, 13.854], [-4.741, 13.431, 13.919], [0.33, 11.549, 13.917], [-2.241, 12.458, 13.956], [0.553, 8.988, 14.562], [-6.467, 6.944, 14.66], [-1.425, 4.959, 14.653], [-4.491, 10.976, 14.69], [3.043, 7.974, 14.661], [-1.953, 9.955, 14.669], [1.034, 3.958, 14.666], [-3.964, 6.024, 14.725], [-0.981, 11.995, 16.227], [-2.963, 7.99, 16.173], [0.007, 1.971, 16.224], [2.015, 5.972, 16.171], [-3.491, 12.992, 16.288], [-5.499, 8.976, 16.234], [-2.479, 2.961, 16.238], [-0.48, 6.989, 16.204], [-5.247, 6.463, 17.07], [-3.255, 10.466, 17.037], [-0.244, 4.47, 17.062], [1.759, 8.466, 17.03], [-2.71, 5.482, 17.031], [-0.703, 9.502, 17.039], [-5.739, 11.503, 17.057], [-3.722, 15.524, 17.059], [-2.246, 12.47, 18.623], [-4.236, 8.469, 18.61], [-1.246, 2.453, 18.613], [0.765, 6.464, 18.601], [0.291, 11.502, 18.628], [-1.712, 7.486, 18.553], [-6.731, 9.507, 18.625], [-4.725, 13.514, 18.617], [-1.475, 4.972, 19.44], [0.523, 8.981, 19.434], [-4.49, 10.993, 19.42], [-6.474, 6.988, 19.395], [-3.981, 5.952, 19.475], [-1.97, 9.972, 19.475], [1.018, 3.97, 19.519], [3.032, 7.988, 19.454]]}, "structure_relaxed_in_r2scan": {"lattice_angstrom": [[4.012, 8.024, 0.0], [-8.024, 8.024, 0.0], [-3.877, -0.804, 35.648]], "species": ["Ir", "Ir", "Ir", "W", "W", "W", "Ir", "W", "Ir", "Ir", "Ir", "Ir", "Ir", "Ir", "Ir", "Ir", "P", "P", "P", "P", "Ir", "Ir", "Ir", "Ir", "Ir", "P", "P", "In", "In", "In", "In", "In", "In", "In", "P", "P", "P", "P", "P", "P", "Al", "Al", "Al", "Al", "Al", "Al", "P", "P", "P", "P", "P", "P", "In", "In", "In", "In", "In", "In", "P", "P", "P", "P", "P", "P", "Al", "Al", "Al", "Al", "Al", "Al", "P", "P", "P", "P", "P", "P", "In", "In", "In", "In", "In", "In", "P", "P", "P", "P", "P", "P", "Al", "Al", "Al", "Al", "Al", "Al", "P", "P", "P", "P", "P", "P", "In", "In", "In", "In", "In", "In", "P", "P", "P", "P", "P", "P", "Al", "Al", "Al", "Al", "Al", "Ir", "P", "Ir", "Al", "P", "P", "Ir", "P", "P", "Ir", "Ir", "Ir", "Ir", "Ir", "P", "Ir", "Ir", "Ir", "Ir", "Ir", "Ir", "Ir", "Ir", "W", "W", "W", "W", "Ir", "Ir", "Ir", "Ir", "W", "W", "W", "W", "Ir", "Ir", "Ir", "Ir", "Ir", "Ir", "Ir", "Ir", "Ir", "Ir", "Ir", "Ir", "Ir", "Ir", "Ir", "Ir", "Ir", "Ir", "Ir", "Ir", "Ir", "Ir", "Ir", "Ir", "W", "W", "W", "W"], "cartesian_positions_angstrom": [[-6.125, 6.779, -14.751], [0.934, 8.686, -14.679], [-1.16, 4.852, -14.711], [3.338, 7.84, -14.679], [-1.68, 9.838, -14.657], [1.424, 3.722, -14.69], [-4.127, 10.896, -14.656], [-3.592, 5.758, -14.615], [-3.841, 8.281, -13.902], [0.546, 11.161, -13.85], [-1.292, 7.41, -13.851], [-0.831, 2.39, -13.788], [1.055, 6.144, -13.784], [-6.462, 9.224, -13.762], [-4.341, 13.409, -13.716], [-1.865, 12.32, -13.679], [-0.11, 9.108, -12.601], [-3.752, 15.43, -12.464], [0.304, 4.313, -12.457], [-4.046, 5.102, -12.35], [-2.86, 10.231, -12.242], [2.132, 8.23, -12.207], [-5.539, 11.382, -12.179], [-5.48, 7.032, -12.074], [-1.903, 4.226, -11.913], [-4.882, 9.181, -11.948], [-3.357, 12.408, -11.712], [-2.467, 7.485, -11.391], [-1.916, 2.116, -10.254], [1.918, 6.569, -10.127], [-2.104, 14.094, -9.738], [-2.029, 9.948, -9.726], [-6.022, 10.632, -9.67], [-1.994, 5.438, -9.569], [0.116, 10.024, -8.408], [-0.076, 2.052, -8.365], [-4.186, 14.085, -8.343], [0.108, 6.002, -8.312], [-4.077, 5.919, -8.188], [-4.04, 10.047, -8.177], [0.008, 8.038, -7.05], [-0.021, 0.034, -7.036], [0.022, 4.01, -6.988], [-0.024, 11.945, -6.959], [-4.03, 12.084, -6.964], [-4.037, 7.988, -6.951], [-2.026, 12.031, -5.675], [-6.057, 8.02, -5.696], [2.001, 4.011, -5.669], [1.997, 8.038, -5.706], [-1.999, 4.01, -5.696], [-1.993, 8.022, -5.714], [-2.006, 10.03, -4.14], [-6.018, 6.018, -4.14], [-6.018, 10.03, -4.14], [2.006, 6.018, -4.14], [2.006, 10.03, -4.14], [-2.006, 6.018, -4.14], [0.0, 10.03, -2.588], [-4.012, 6.018, -2.588], [-4.012, 10.03, -2.588], [-4.012, 14.041, -2.588], [0.0, 2.006, -2.588], [0.0, 6.018, -2.588], [0.0, 12.035, -1.294], [-4.012, 8.024, -1.294], [-4.012, 12.035, -1.294], [0.0, 0.0, -1.294], [0.0, 4.012, -1.294], [0.0, 8.024, -1.294], [-2.006, 12.035, 0.0], [-6.018, 8.024, 0.0], [2.006, 4.012, 0.0], [2.006, 8.024, 0.0], [-2.006, 4.012, 0.0], [-2.006, 8.024, 0.0], [-2.006, 10.03, 1.552], [-6.018, 6.018, 1.552], [-6.018, 10.03, 1.552], [2.006, 6.018, 1.552], [2.006, 10.03, 1.552], [-2.006, 6.018, 1.552], [0.0, 10.03, 3.104], [-4.012, 6.018, 3.104], [-4.012, 10.03, 3.104], [-4.012, 14.041, 3.104], [0.0, 2.006, 3.104], [0.0, 6.018, 3.104], [0.0, 12.035, 4.398], [-4.012, 8.024, 4.398], [-4.012, 12.035, 4.398], [0.0, 0.0, 4.398], [0.0, 4.012, 4.398], [0.0, 8.024, 4.398], [-2.009, 12.059, 5.671], [-6.028, 7.986, 5.699], [1.98, 4.001, 5.72], [2.003, 8.032, 5.732], [-1.978, 4.022, 5.663], [-1.992, 8.016, 5.692], [-1.961, 10.057, 7.187], [-1.921, 6.001, 7.23], [-6.034, 9.98, 7.25], [-1.999, 2.068, 7.255], [1.945, 6.009, 7.287], [-2.027, 14.018, 7.289], [-3.977, 9.948, 8.698], [-3.926, 5.788, 8.721], [-4.066, 13.945, 8.834], [0.014, 10.161, 8.784], [-0.013, 2.059, 8.872], [-0.047, 6.206, 8.986], [-3.908, 7.827, 9.847], [3.58, 8.004, 10.04], [-4.28, 11.866, 10.111], [0.337, 4.206, 10.196], [0.226, 8.329, 10.266], [-0.101, 11.982, 10.201], [-6.051, 7.833, 10.868], [-0.109, 2.152, 11.413], [-2.393, 2.966, 11.595], [-1.653, 12.015, 11.764], [-2.596, 8.474, 11.756], [-5.943, 11.946, 11.893], [-5.53, 9.703, 11.976], [2.237, 6.209, 11.954], [1.814, 8.462, 12.16], [-0.713, 9.736, 12.194], [-3.368, 10.625, 12.234], [-5.162, 6.248, 12.268], [-3.727, 15.403, 12.389], [-2.912, 5.531, 12.603], [-1.732, 7.459, 13.71], [-4.228, 8.493, 13.738], [0.766, 6.484, 13.823], [-6.816, 9.438, 13.847], [-1.194, 2.486, 13.861], [-4.779, 13.439, 13.909], [0.349, 11.59, 13.906], [-2.26, 12.459, 13.96], [0.551, 9.012, 14.553], [-6.465, 6.959, 14.65], [-1.406, 4.97, 14.648], [-4.505, 10.977, 14.662], [3.063, 8.008, 14.707], [-1.969, 9.931, 14.714], [1.035, 3.974, 14.682], [-3.974, 6.044, 14.745], [-0.996, 12.004, 16.197], [-2.97, 7.99, 16.178], [0.012, 1.978, 16.21], [2.014, 5.991, 16.155], [-3.503, 13.005, 16.284], [-5.503, 8.985, 16.253], [-2.487, 2.968, 16.25], [-0.485, 7.009, 16.222], [-5.25, 6.456, 17.086], [-3.274, 10.466, 17.038], [-0.243, 4.476, 17.055], [1.76, 8.469, 17.04], [-2.709, 5.494, 17.045], [-0.709, 9.522, 17.06], [-5.747, 11.521, 17.067], [-3.721, 15.536, 17.077], [-2.271, 12.466, 18.587], [-4.248, 8.475, 18.611], [-1.263, 2.461, 18.607], [0.762, 6.479, 18.592], [0.285, 11.508, 18.618], [-1.701, 7.514, 18.569], [-6.717, 9.519, 18.632], [-4.73, 13.536, 18.608], [-1.464, 4.986, 19.429], [0.521, 8.994, 19.439], [-4.503, 10.999, 19.411], [-6.487, 6.982, 19.391], [-3.979, 5.965, 19.489], [-1.984, 9.996, 19.534], [1.028, 4.003, 19.532], [3.032, 7.988, 19.503]]}}, {"contact_face": "(0001)", "contact_strains_percent": [3.0, -0.9], "area_angstrom2": 80.5, "formula": "Al20In20Ir72P46W24", "electron_barrier_eV": 0.97, "hole_barrier_eV": 1.26, "interface_energy_J_per_m2": 1.34, "rough_electron_barriers_at_the_semiconductors_upper_and_lower_faces_from_the_field_in_its_middle_eV": [1.17, 0.78], "k_mesh": [6, 2, 1], "largest_force_eV_per_angstrom": 0.113, "relaxation_settled": true, "thickest_mixed_layer_angstrom": 0.0, "contact_atoms": 96, "contact_atoms_over_3.6_angstrom_from_the_semiconductors": 72, "structure_from_the_learned_potential": {"lattice_angstrom": [[4.012, 4.012, 0.0], [-12.035, 8.024, 0.0], [-3.457, -0.75, 41.815]], "species": ["W", "W", "W", "Ir", "Ir", "Ir", "Ir", "Ir", "Ir", "Ir", "Ir", "Ir", "Ir", "Ir", "Ir", "Ir", "Ir", "Ir", "Ir", "W", "W", "Ir", "W", "Ir", "P", "P", "P", "P", "P", "P", "In", "In", "In", "In", "In", "P", "P", "P", "P", "P", "Al", "Al", "Al", "Al", "Al", "P", "P", "P", "P", "P", "In", "In", "In", "In", "In", "P", "P", "P", "P", "P", "Al", "Al", "Al", "Al", "Al", "P", "P", "P", "P", "P", "In", "In", "In", "In", "In", "P", "P", "P", "P", "P", "Al", "Al", "Al", "Al", "Al", "P", "P", "P", "P", "P", "In", "In", "In", "In", "In", "P", "P", "P", "P", "P", "Al", "Al", "Al", "Al", "Al", "P", "P", "P", "P", "P", "Ir", "W", "W", "Ir", "Ir", "Ir", "Ir", "Ir", "Ir", "Ir", "Ir", "W", "Ir", "Ir", "Ir", "Ir", "Ir", "Ir", "Ir", "Ir", "W", "Ir", "W", "W", "Ir", "Ir", "Ir", "Ir", "Ir", "Ir", "Ir", "Ir", "Ir", "W", "W", "W", "Ir", "Ir", "Ir", "Ir", "Ir", "Ir", "Ir", "Ir", "Ir", "W", "W", "W", "Ir", "Ir", "Ir", "Ir", "Ir", "Ir", "Ir", "Ir", "Ir", "W", "W", "W", "Ir", "Ir", "Ir", "Ir", "Ir", "Ir", "Ir", "Ir", "Ir", "W", "W", "W"], "cartesian_positions_angstrom": [[-5.646, 9.621, -15.551], [-4.293, 4.261, -15.522], [1.031, 2.897, -15.508], [-4.974, 6.926, -15.545], [-8.3, 10.264, -15.553], [-7.666, 7.572, -15.54], [-10.321, 8.255, -15.528], [-2.258, 6.249, -15.51], [-0.95, 0.918, -15.527], [-1.598, 3.57, -15.479], [-6.995, 4.903, -15.477], [0.406, 5.545, -15.462], [2.588, 3.338, -13.398], [-6.035, 8.051, -13.39], [-2.741, 4.764, -13.357], [-5.351, 5.373, -13.355], [-0.639, 6.784, -13.341], [0.531, 1.339, -13.343], [-6.81, 10.691, -13.346], [-8.744, 8.74, -13.352], [-3.374, 7.346, -13.303], [-8.099, 5.98, -13.284], [-2.047, 2.011, -13.317], [-0.034, 4.073, -13.105], [-7.514, 7.582, -11.642], [-10.387, 8.25, -11.606], [-5.745, 3.829, -11.553], [-4.723, 8.496, -11.559], [-1.742, 3.948, -11.484], [1.63, 4.024, -11.452], [-6.022, 5.992, -9.972], [-5.992, 10.171, -9.923], [-2.004, 1.988, -9.854], [-1.953, 5.952, -9.826], [1.942, 2.042, -9.813], [-4.022, 6.044, -8.348], [-8.012, 10.022, -8.342], [-7.999, 6.034, -8.277], [0.035, 6.026, -8.255], [-0.044, 1.994, -8.24], [-4.011, 8.045, -7.008], [-7.999, 8.023, -7.0], [-4.016, 4.051, -7.002], [-8.022, 12.006, -6.986], [-0.003, 4.016, -6.963], [-10.017, 8.024, -5.711], [-2.005, 8.024, -5.71], [-6.005, 8.027, -5.7], [2.011, 4.0, -5.694], [-2.017, 4.021, -5.699], [-6.018, 10.03, -4.14], [-2.006, 6.018, -4.14], [-6.018, 6.018, -4.14], [2.006, 2.006, -4.14], [-2.006, 2.006, -4.14], [-8.024, 6.018, -2.588], [0.0, 6.018, -2.588], [-4.012, 6.018, -2.588], [-8.024, 10.03, -2.588], [0.0, 2.006, -2.588], [-8.024, 8.024, -1.294], [-4.012, 4.012, -1.294], [-4.012, 8.024, -1.294], [0.0, 0.0, -1.294], [0.0, 4.012, -1.294], [-10.03, 8.024, 0.0], [-2.006, 8.024, 0.0], [-6.018, 8.024, 0.0], [2.006, 4.012, 0.0], [-2.006, 4.012, 0.0], [-6.018, 10.03, 1.552], [-2.006, 6.018, 1.552], [-6.018, 6.018, 1.552], [2.006, 2.006, 1.552], [-2.006, 2.006, 1.552], [-8.024, 6.018, 3.104], [0.0, 6.018, 3.104], [-4.012, 6.018, 3.104], [-8.024, 10.03, 3.104], [0.0, 2.006, 3.104], [-8.024, 8.024, 4.398], [-4.012, 4.012, 4.398], [-4.012, 8.024, 4.398], [0.0, 0.0, 4.398], [0.0, 4.012, 4.398], [-10.026, 7.953, 5.733], [-2.02, 8.106, 5.69], [-6.024, 8.058, 5.744], [2.023, 3.952, 5.689], [-2.007, 3.99, 5.628], [-1.996, 6.026, 7.089], [-2.007, 1.99, 7.156], [-9.932, 9.961, 7.263], [-6.125, 6.076, 7.325], [-6.034, 10.014, 7.41], [0.006, 2.074, 8.659], [-3.955, 5.986, 8.655], [-0.03, 6.003, 8.66], [-8.042, 9.898, 9.005], [-8.061, 6.098, 9.064], [3.808, 4.089, 9.898], [-3.954, 3.987, 9.915], [-3.809, 7.936, 9.998], [-0.048, 4.042, 10.016], [-7.97, 8.021, 10.758], [1.898, 4.468, 11.236], [-5.584, 7.208, 11.297], [-2.036, 3.803, 11.309], [-1.867, 7.913, 11.332], [-10.516, 8.208, 11.455], [-5.663, 5.57, 12.961], [-2.351, 2.145, 13.051], [-3.74, 7.552, 13.075], [-6.477, 8.209, 13.125], [-0.364, 4.198, 13.129], [0.316, 1.42, 13.159], [-8.373, 6.186, 13.165], [-0.972, 6.823, 13.143], [-2.974, 4.904, 13.144], [-7.071, 10.824, 13.204], [2.307, 3.396, 13.212], [-9.046, 8.862, 13.261], [-0.855, 2.591, 15.266], [-4.207, 5.977, 15.254], [-4.871, 8.621, 15.295], [-2.176, 7.986, 15.274], [-3.516, 3.286, 15.287], [-9.538, 7.273, 15.35], [1.15, 4.581, 15.323], [1.812, 1.917, 15.367], [-6.874, 6.604, 15.3], [-7.529, 9.286, 15.401], [3.833, 3.935, 15.348], [-1.499, 5.285, 15.313], [-6.404, 8.153, 17.528], [-1.068, 6.842, 17.489], [0.242, 1.483, 17.53], [-5.735, 5.497, 17.494], [-0.407, 4.15, 17.508], [-7.078, 10.852, 17.548], [-8.415, 6.161, 17.521], [-3.076, 4.844, 17.489], [2.27, 3.497, 17.525], [-9.1, 8.839, 17.552], [-3.738, 7.509, 17.495], [-2.412, 2.161, 17.498], [-9.53, 7.279, 19.724], [-4.185, 5.947, 19.701], [1.155, 4.616, 19.707], [-7.535, 9.28, 19.718], [-2.186, 7.946, 19.701], [-0.862, 2.606, 19.712], [1.816, 1.94, 19.718], [-4.855, 8.622, 19.712], [-3.532, 3.28, 19.698], [-6.856, 6.603, 19.714], [-1.514, 5.278, 19.701], [3.833, 3.94, 19.723], [-6.415, 8.161, 21.904], [-1.072, 6.834, 21.903], [0.259, 1.487, 21.902], [-5.736, 5.489, 21.908], [-0.398, 4.162, 21.906], [-7.081, 10.84, 21.906], [-8.417, 6.164, 21.911], [-3.074, 4.833, 21.902], [2.272, 3.502, 21.901], [-9.094, 8.845, 21.905], [-3.743, 7.507, 21.909], [-2.416, 2.164, 21.902], [-9.54, 7.287, 24.096], [-4.169, 5.943, 24.112], [1.159, 4.613, 24.098], [-7.537, 9.274, 24.091], [-2.181, 7.947, 24.113], [-0.863, 2.603, 24.099], [1.823, 1.942, 24.08], [-4.871, 8.614, 24.104], [-3.527, 3.279, 24.11], [-6.854, 6.611, 24.113], [-1.517, 5.28, 24.109], [3.828, 3.938, 24.093]]}, "structure_relaxed_in_r2scan": {"lattice_angstrom": [[4.012, 4.012, 0.0], [-12.035, 8.024, 0.0], [-3.472, -0.747, 41.72]], "species": ["W", "W", "W", "Ir", "Ir", "Ir", "Ir", "Ir", "Ir", "Ir", "Ir", "Ir", "Ir", "Ir", "Ir", "Ir", "Ir", "Ir", "Ir", "W", "W", "Ir", "W", "Ir", "P", "P", "P", "P", "P", "P", "In", "In", "In", "In", "In", "P", "P", "P", "P", "P", "Al", "Al", "Al", "Al", "Al", "P", "P", "P", "P", "P", "In", "In", "In", "In", "In", "P", "P", "P", "P", "P", "Al", "Al", "Al", "Al", "Al", "P", "P", "P", "P", "P", "In", "In", "In", "In", "In", "P", "P", "P", "P", "P", "Al", "Al", "Al", "Al", "Al", "P", "P", "P", "P", "P", "In", "In", "In", "In", "In", "P", "P", "P", "P", "P", "Al", "Al", "Al", "Al", "Al", "P", "P", "P", "P", "P", "Ir", "W", "W", "Ir", "Ir", "Ir", "Ir", "Ir", "Ir", "Ir", "Ir", "W", "Ir", "Ir", "Ir", "Ir", "Ir", "Ir", "Ir", "Ir", "W", "Ir", "W", "W", "Ir", "Ir", "Ir", "Ir", "Ir", "Ir", "Ir", "Ir", "Ir", "W", "W", "W", "Ir", "Ir", "Ir", "Ir", "Ir", "Ir", "Ir", "Ir", "Ir", "W", "W", "W", "Ir", "Ir", "Ir", "Ir", "Ir", "Ir", "Ir", "Ir", "Ir", "W", "W", "W", "Ir", "Ir", "Ir", "Ir", "Ir", "Ir", "Ir", "Ir", "Ir", "W", "W", "W"], "cartesian_positions_angstrom": [[-5.628, 9.639, -15.489], [-4.274, 4.269, -15.489], [1.048, 2.901, -15.477], [-4.945, 6.917, -15.528], [-8.268, 10.26, -15.511], [-7.631, 7.572, -15.478], [-10.285, 8.261, -15.503], [-2.248, 6.242, -15.49], [-0.919, 0.909, -15.511], [-1.582, 3.55, -15.472], [-6.958, 4.905, -15.456], [0.449, 5.539, -15.444], [2.592, 3.357, -13.392], [-5.984, 8.072, -13.372], [-2.72, 4.75, -13.362], [-5.326, 5.368, -13.333], [-0.636, 6.779, -13.371], [0.547, 1.354, -13.355], [-6.828, 10.676, -13.288], [-8.697, 8.777, -13.274], [-3.342, 7.331, -13.255], [-8.079, 5.969, -13.284], [-2.032, 2.031, -13.297], [-0.017, 4.082, -13.084], [-7.435, 7.546, -11.633], [-10.417, 8.298, -11.611], [-5.681, 3.794, -11.55], [-4.695, 8.514, -11.522], [-1.721, 3.935, -11.483], [1.612, 3.978, -11.431], [-6.065, 5.939, -9.96], [-6.058, 10.157, -9.974], [-2.008, 1.955, -9.88], [-1.982, 5.931, -9.809], [1.921, 2.02, -9.761], [-4.056, 6.036, -8.358], [-8.025, 10.029, -8.337], [-8.055, 6.039, -8.296], [0.026, 6.024, -8.272], [-0.075, 1.985, -8.232], [-4.036, 8.052, -7.019], [-8.01, 8.015, -7.005], [-4.036, 4.039, -7.006], [-8.035, 12.006, -6.976], [-0.02, 4.017, -6.972], [-10.025, 8.025, -5.706], [-2.026, 8.024, -5.712], [-6.019, 8.025, -5.696], [1.992, 4.0, -5.69], [-2.032, 4.023, -5.699], [-6.018, 10.03, -4.14], [-2.006, 6.018, -4.14], [-6.018, 6.018, -4.14], [2.006, 2.006, -4.14], [-2.006, 2.006, -4.14], [-8.024, 6.018, -2.588], [0.0, 6.018, -2.588], [-4.012, 6.018, -2.588], [-8.024, 10.03, -2.588], [0.0, 2.006, -2.588], [-8.024, 8.024, -1.294], [-4.012, 4.012, -1.294], [-4.012, 8.024, -1.294], [0.0, 0.0, -1.294], [0.0, 4.012, -1.294], [-10.03, 8.024, 0.0], [-2.006, 8.024, 0.0], [-6.018, 8.024, 0.0], [2.006, 4.012, 0.0], [-2.006, 4.012, 0.0], [-6.018, 10.03, 1.552], [-2.006, 6.018, 1.552], [-6.018, 6.018, 1.552], [2.006, 2.006, 1.552], [-2.006, 2.006, 1.552], [-8.024, 6.018, 3.104], [0.0, 6.018, 3.104], [-4.012, 6.018, 3.104], [-8.024, 10.03, 3.104], [0.0, 2.006, 3.104], [-8.024, 8.024, 4.398], [-4.012, 4.012, 4.398], [-4.012, 8.024, 4.398], [0.0, 0.0, 4.398], [0.0, 4.012, 4.398], [-10.028, 7.962, 5.725], [-2.017, 8.092, 5.691], [-6.023, 8.05, 5.736], [2.02, 3.964, 5.685], [-2.01, 3.995, 5.632], [-2.002, 6.018, 7.113], [-2.008, 1.995, 7.171], [-9.918, 9.97, 7.268], [-6.113, 6.066, 7.324], [-6.078, 10.011, 7.404], [0.009, 2.065, 8.661], [-3.957, 5.965, 8.693], [-0.035, 5.996, 8.686], [-8.056, 9.836, 9.021], [-8.067, 6.052, 9.012], [3.816, 4.039, 9.835], [-3.962, 3.96, 9.961], [-3.82, 7.933, 10.0], [-0.018, 4.028, 10.031], [-7.998, 7.737, 10.868], [1.948, 4.459, 11.191], [-5.583, 7.187, 11.336], [-2.015, 3.848, 11.328], [-1.89, 7.93, 11.362], [-10.588, 8.286, 11.472], [-5.66, 5.574, 13.015], [-2.356, 2.149, 12.984], [-3.759, 7.582, 13.082], [-6.458, 8.22, 13.171], [-0.378, 4.194, 13.175], [0.332, 1.431, 13.234], [-8.39, 6.218, 13.153], [-0.975, 6.828, 13.164], [-2.969, 4.882, 13.201], [-7.063, 10.843, 13.216], [2.278, 3.462, 13.243], [-9.08, 8.894, 13.255], [-0.874, 2.601, 15.3], [-4.2, 6.002, 15.274], [-4.863, 8.667, 15.306], [-2.192, 7.986, 15.307], [-3.536, 3.302, 15.312], [-9.517, 7.292, 15.368], [1.158, 4.617, 15.369], [1.816, 1.954, 15.382], [-6.864, 6.617, 15.279], [-7.553, 9.299, 15.403], [3.831, 3.942, 15.33], [-1.483, 5.304, 15.291], [-6.394, 8.163, 17.524], [-1.049, 6.841, 17.509], [0.26, 1.48, 17.54], [-5.719, 5.503, 17.496], [-0.394, 4.148, 17.517], [-7.063, 10.848, 17.54], [-8.394, 6.164, 17.512], [-3.059, 4.847, 17.489], [2.286, 3.493, 17.539], [-9.096, 8.848, 17.533], [-3.731, 7.517, 17.481], [-2.405, 2.176, 17.483], [-9.54, 7.297, 19.701], [-4.187, 5.969, 19.681], [1.148, 4.631, 19.688], [-7.542, 9.303, 19.697], [-2.189, 7.969, 19.676], [-0.868, 2.622, 19.697], [1.812, 1.962, 19.702], [-4.86, 8.645, 19.686], [-3.537, 3.303, 19.685], [-6.856, 6.622, 19.684], [-1.511, 5.289, 19.671], [3.835, 3.949, 19.699], [-6.405, 8.166, 21.859], [-1.066, 6.844, 21.867], [0.269, 1.484, 21.867], [-5.727, 5.491, 21.857], [-0.39, 4.158, 21.868], [-7.067, 10.842, 21.872], [-8.404, 6.171, 21.871], [-3.062, 4.841, 21.861], [2.285, 3.504, 21.868], [-9.093, 8.848, 21.874], [-3.74, 7.515, 21.867], [-2.414, 2.169, 21.864], [-9.553, 7.307, 24.041], [-4.191, 5.961, 24.051], [1.144, 4.624, 24.032], [-7.548, 9.293, 24.032], [-2.194, 7.98, 24.035], [-0.876, 2.614, 24.04], [1.815, 1.966, 24.027], [-4.881, 8.629, 24.047], [-3.532, 3.294, 24.042], [-6.856, 6.628, 24.065], [-1.524, 5.293, 24.055], [3.832, 3.944, 24.06]]}}], "notes_on_the_results": {"notes": ["in cells 1, 2 and 3 the two interfaces together are rich in the semiconductor's anions, as the search could choose among a face's endings and add atoms; a real contact with fewer to draw on could have another barrier", "in 1 of its 3 cells the two crystals have mixed, so the interface isn't abrupt: the barrier there is that of the mixed layer found, and not of the contact's own crystal and face, and the interface energy includes the heat of that reaction, as far as this thin cell and short search let it go", "the search could add or remove atoms at the chemical potentials given, as if from a reservoir, and the interface energy includes what that gained; had the two crystals been their only source, with pure elements left over or the alloy's proportions shifted, the same cells would give 1.45 J/m², or less if those elements reacted in turn", "along (001) this ordered alloy is a stack of pure planes, and the search tried only three of each face's four endings, so which parent compound's layer meets the contact, and a surplus of up to a plane, may come from that limit or from only a slight preference"]}, "run_times": ["structure search with the learned potential PET-MAD, 4 runs (160 to 182 atoms): 633 to 1,187 s each on 16 vCPUs (AMD EPYC, Intel Xeon).", "r²SCAN relaxation in our DFT code, 3 runs (180 to 182 atoms): 370 to 387 s each on 16 vCPUs (AMD EPYC, Intel Xeon).", "r²SCAN single point in our DFT code (180 atoms): 2,318 s on 16 vCPUs (Intel Xeon).", "r²SCAN single point in our DFT code, 2 runs (180 to 182 atoms): 208 to 235 s each on 60 vCPUs (AMD EPYC, Intel Xeon)."]}